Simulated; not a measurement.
{"formula": "Zr2CN", "space_group": "R-3m", "property": "electron–phonon coupling and superconductivity", "method": {"name": "Harmonic phonons and their coupling to the electrons by linear response in r²SCAN, without spin–orbit coupling, and then the isotropic Eliashberg equations, with an assumed μ* of 0.13, the conventional value (arXiv:cond-mat/9604124), which we take at the phonons' root mean square energy", "program": "dft", "known_error": "In our tests on 39 superconductors it gave 0.3 to 5.5 times the measured transition temperature, and typically 1.3 times, on 20 its λ was typically 1.5 times the value inferred from experiment, and a few metals that hardly superconduct, or don't, got transitions of up to 12 K."}, "notes": ["The mesh of phonons stands for a supercell 13 Å wide. The electrons' smearing of 0.4 eV, with which the phonons were calculated, can hide a weak charge-density wave. For the sums over the Fermi surface, the phonons and their coupling were interpolated onto a much denser mesh.", "Our own script gets the gap at 0 K, which is Δ and not 2Δ, from the isotropic transition by Mitrović's fit, the coherence length from that gap, and the penetration depth from λ and the plasma energy, as means over directions for a crystal without defects."], "caution": "The crystal's structure or ground state is in some doubt; see the notes after the results.", "values": {"electron_phonon_coupling_lambda": 0.49, "lambda_by_the_element_that_moves": {"Zr": 0.26, "C": 0.11, "N": 0.12}, "three_lowest_branches_share_of_lambda_percent": 21, "most_strongly_coupled_share_of_the_zone_that_gives_half_of_lambda_percent": 39, "superconducting_temperature_K": 2.4, "superconducting_temperature_at_other_mu_star_K": {"0.10": 4.3, "0.16": 1.2}, "superconducting_temperature_anisotropic_K": 2.5, "superconducting_temperature_by_mcmillans_formula_K": 2.8, "superconducting_temperature_by_allen_and_dynes_formula_K": 2.8, "superconducting_gap_meV": 0.36, "gap_spread_percent": 31, "london_penetration_depth_nm": 37, "coherence_length_nm": 350, "sommerfeld_coefficient_with_phonon_enhancement_mJ_per_K2_per_mol_of_formula_units": 3.5, "states_of_both_spins_at_fermi_level_per_eV_per_atom": 0.25, "plasma_energy_eV": 6.5, "root_mean_square_fermi_speed_1e6_m_per_s": 0.91, "coupling_weighted_logarithmic_mean_phonon_energy_meV": 38, "coupling_weighted_root_mean_square_phonon_energy_meV": 47, "lambda_times_mean_square_phonon_energy_meV2": 1100, "phonon_energy_below_which_half_of_lambda_lies_meV": 34, "highest_phonon_energy_meV": 79}, "structure": {"cell": {"a": 3.288, "c": 16.118}, "sites": [["Zr", "6c", 0, 0, 0.2509], ["C", "3a", 0, 0, 0], ["N", "3b", 0, 0, 0.5]], "relaxed_in": "r²SCAN", "starting_structure": "a calculated one from the Materials Project"}, "ground_state": {"method": "r²SCAN", "program": "dft", "energy_above_hull_meV_per_atom": 8, "magnetic_order": "none"}, "notes_on_the_results": {"notes": ["The anisotropic transition temperature is from equations that let the gap vary over the Fermi surface, and follow the density of states away from the Fermi level. At a quarter of that temperature, the middle 90% of the states at the Fermi level have gaps of 0.31 to 0.43 meV, a spread of 31% of their mean.", "With an eighth of the points on the mesh for the Fermi surface, λ comes out within 1%, and the transition within 0.1 K. The full mesh's density of states is within 3% of the converged one. The phonons' own mesh wasn't refined.", "The remaining notes are on the crystal's structure and ground state.", "The crystal lies 8 meV per atom above another structure of this formula, one from our own calculations in space group I4_1/amd."]}, "run_times": {"this_property": ["r²SCAN single point (4 atoms, 196 k-points): 3 s on 4 vCPUs (Intel Xeon 6975P-C).", "r²SCAN relaxation, 2 runs (4 atoms, 4 steps): 9 s (864 k-points) and 22 s (4,000 k-points) on 4 vCPUs (Intel Xeon).", "r²SCAN DFPT electron–phonon coupling with its ground state, Boltzmann resistivity and Eliashberg equations (4 atoms, 864 k-points, 32-point q-mesh, 16,384-point fine k- and q-mesh): 9.9 min on 16 vCPUs (Intel Xeon).", "Together these used 2.7 vCPU-hours."]}}